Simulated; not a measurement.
{"film": "amorphous Ga–Zn oxide (Ga:Zn = 5:1)", "defect": "one H in an oxygen vacancy", "method": "Plane-wave PAW DFT in VASP 6.6.1, with the potentials In_d, Ga_d_GW, Zn, O and H, at 450 eV, in a periodic amorphous cell of about 72 metal atoms, made self-consistent at the one k-point (¼, ¼, ¼). Each run begins with a rough one in PBEsol, which in a charged cell gives a BRMIX warning, as it starts from neutral atoms. Every run is a single point at a structure that r²SCAN relaxed in our DFT code, in a cell that a learned potential had quenched. A defect's structure is a minimum from a search about one site. It needn't be the lowest there, nor its charge the stable one. The cell has one defect for about 100 O, and a uniform background cancels any charge. Its O are matched to the perfect film's by the least movement, which also names any vacant site, and a distance from the defect is from the nearest of that site and its H. r²SCAN and LAK are meta-GGAs, and HSE06 is a screened hybrid. A shift is a core electron's binding energy, as XPS sees it, less its element's mean in the perfect cell. An initial-state shift has no hole, and is that of the depth of r²SCAN's 1s level, for the metals too. A shift with the hole comes from the cost in total energy of taking an electron from one atom's O 1s, In 3d, Ga 2p or Zn 2p shell and out of the cell, while the valence electrons relax, without spin, and the atoms and the other core electrons are held. That cost less the 1s level's depth is set against its mean over eight O, or two atoms of that metal, drawn at random from the perfect cell, and the difference is added to the initial-state shift. A defect's cell is aligned with the perfect one on the levels of the half of the atoms that lie furthest from the defect. The atoms described are any hydroxyl's O, the nearest metal to any H on metal and, where electrons are trapped, the nearby metal or pair of metals whose spheres gain most s electrons in r²SCAN. Beside an H, those must also match the metals that hold the electrons in our DFT code. If that leaves no O or no metal, the most changed one is added, which is that within 4 Å whose 1s level the defect moves most, up or down. In, Ga and Zn count as bonded to O within 2.65, 2.35 and 2.5 Å, and to H within 2.45, 2.2 and 2.25, and H to O within 1.3.", "film's_making": "The film is modelled by 8 cubic, periodic and stoichiometric cells of 174 atoms, with no surface and no hydrogen of their own. A learned potential cooled each from a melt, at 10 K/ps from 1,900 to 700 K, at no pressure. r²SCAN relaxed the cells to zero pressure, though a cube keeps a shear stress of about 1 GPa, and aged them: it put a vacancy (neutral, and +2) or a proton at each O, or a hydride beside each metal atom, relaxed, undid that and relaxed again, and kept any form that was over 0.04 eV lower with no O–O or metal–metal bond. A wider search can still find lower ones. A sputtered or ALD film isn't made so, and its structure may differ.", "known_errors": "An initial-state shift can have the wrong sign beside a defect: in our first 450 or so defects, r²SCAN's hole added 0.4 to 1.0 eV at a hydroxyl, and took 0.3 to 1.0 eV from a metal with trapped electrons, 0.2 ± 0.1 from a hydride's metal and 0.1 ± 0.2 from an O beside a vacancy. Beside a charged defect that was alone, with no free carriers, the shifts would be roughly 0.2 eV higher for each positive charge and lower for each negative one, which can be 100% of them, and that isn't added. The few drawn atoms leave the zero of the shifts with a hole unsure by about 0.04 eV, or 8% of a shift of 0.5 eV. In five defects' cells, a cutoff of 600 eV or four k-points moved r²SCAN's shifts by at most 0.01 eV, or 2% of their mean size. Between gases, such shifts were within about 5% of those of PySCF with all electrons, though each metal had only two or three gases. No larger cell was tried, and no second code has repeated a film.", "lab_check": "Against hydroxyls' measured O 1s shifts in eight crystalline hydroxides and oxyhydroxides, r²SCAN's were 14% (0.16 eV) off on average, mostly too small, which passes our bar of 25%. LAK's and HSE06's were 12% off. In amorphous InGaZnO₄, ZnGa₂O₄ and ZnAl₂O₄, seven separations of O 1s from a metal's line, less the same in that metal's own oxide, were 92% (0.23 eV) off in r²SCAN, which misses that bar, though the sources themselves scatter by 0.1 to 0.3 eV. The shifts of metal–metal bonds in GaSe and InSe had the right sign and were 33% too small, but are too few for a test. No shift at a vacancy or a hydride was checked.", "series": "XPS shifts: single H atoms in oxygen vacancies in amorphous Ga–Zn oxide (Ga:Zn = 5:1)", "cell": {"name": "cell 6, site 113", "atoms_with_no_defect": "Ga60 Zn12 O102", "side_Å": 12.78, "film's_density_g/cm³": 5.2}, "charge": "+1", "hydrogen_is": "H on metal", "metals_about_the_vacant_site_in_the_perfect_film": "Ga3", "atoms_within_4_Å_of_the_defect_or_described_below,_by_their_numbers_in_this_cell,_xyz_in_Å": "the vacant site: 0.20 -0.10 -0.14; H 173: 0.00 0.00 0.00; Ga 0: -1.55 -0.50 -0.35; Ga 54: 0.60 1.58 -0.07; Ga 59: 1.54 -1.37 -1.95; O 161: 2.57 -1.20 -0.44; O 86: -0.04 -2.21 -1.70; O 104: -1.91 -1.85 0.79; O 79: -0.48 2.49 -1.17; O 96: 0.71 2.16 1.67; O 152: 2.35 1.70 -0.45; O 127: -2.85 0.75 0.13; O 155: 1.57 0.34 -2.77; O 142: -2.25 -0.67 -2.01; O 73: 0.13 -0.53 3.05; Ga 14: -0.54 -3.04 1.22; O 83: 1.33 -2.79 1.52; Ga 58: 3.49 0.43 0.44; Ga 27: 0.15 1.29 3.21; O 98: 2.83 -0.01 2.11; Ga 5: 1.75 -1.49 2.83; Ga 35: 3.05 1.32 -2.17; Ga 24: -1.31 -1.86 -3.20; Zn 69: -0.15 2.36 -3.16", "about_this_form": ["The film doesn't go back once this defect is undone, so its changes include a lasting rearrangement."], "atoms": [{"line": "O 1s of atom 152", "is": "the most changed O within 4 Å", "neighbours_(and_how_many_O_each_metal_has)": "Ga at 1.80 Å (3 O), Ga at 1.90 Å (4 O), Ga at 1.92 Å (5 O)", "from_the_defect_Å": 2.82, "in_the_perfect_film": "Ga at 1.81 Å (4 O), Ga at 1.86 Å (4 O), Ga at 2.09 Å (6 O)", "moved_from_there_Å": 0.27, "initial-state_shift_in_r²SCAN_eV": 0.51, "of_which_the_change_from_the_perfect_film_eV": 0.52, "shift_with_the_hole_eV": {"r²SCAN": 0.59, "LAK": 0.61, "HSE06": 0.64}}, {"line": "Ga 2p of atom 0", "is": "the nearest metal to an H on metal", "neighbours": "O at 1.80, 1.81 and 1.87 Å; H at 1.67 Å; nearest metal Ga at 2.76 Å", "from_the_defect_Å": 1.67, "in_the_perfect_film": "O at 1.83, 1.83, 1.83 and 1.84 Å; nearest metal Ga at 2.76 Å", "moved_from_there_Å": 0.07, "initial-state_shift_in_r²SCAN_eV": 0.82, "of_which_the_change_from_the_perfect_film_eV": 0.74, "shift_with_the_hole_eV": {"r²SCAN": 0.66, "LAK": 0.64, "HSE06": 0.71}}], "other_atoms_within_4_Å": {"columns": "the atom (and its neighbours), its distance from the defect in Å, its initial-state shift in r²SCAN, and the change in that from the perfect film, in eV", "rows": ["Ga 54 (3 O and 1 H, was 4 O) 1.69 0.95 0.82", "Ga 59 (4 O) 2.58 0.17 -0.08", "O 161 (Ga3) 2.63 0.26 0.28", "O 86 (Ga3) 2.64 0.33 0.32", "O 104 (Ga3) 2.78 0.78 0.25", "O 79 (Ga2Zn) 2.80 0.44 0.24", "O 96 (Ga3) 2.82 0.98 0.14", "O 127 (Ga3) 2.95 0.39 0.19", "O 155 (Ga3) 3.00 0.46 -0.05", "O 142 (Ga3) 3.09 0.12 0.22", "O 73 (Ga2Zn) 3.09 0.49 -0.09", "Ga 14 (4 O) 3.32 0.19 0.01", "O 83 (Ga3) 3.36 0.72 -0.08", "Ga 58 (5 O, was 6 O) 3.38 0.11 0.34", "Ga 27 (4 O) 3.46 0.39 -0.01", "O 98 (Ga3) 3.46 -0.04 -0.06", "Ga 5 (5 O, was 4 O) 3.62 0.27 -0.08", "Ga 35 (4 O) 3.78 0.58 0.18", "Ga 24 (5 O) 3.84 0.22 0.12", "Zn 69 (3 O) 3.92 0.25 0.05"]}, "initial-state_shifts_in_r²SCAN_of_the_cell's_101_O": {"mean_change_from_the_perfect_film_of_the_12_within_4_Å_eV": 0.16, "greatest_eV": {"here": 1.26, "at_the_same_sites_in_the_perfect_film": 1.24}, "number_over_+0.8_eV": {"here": 4, "at_the_same_sites_in_the_perfect_film": 4}}, "rough_addition_to_the_shifts_beside_the_defect_if_it_were_alone,_with_no_background_or_free_carriers,_as_a_point_charge_in_the_film's_calculated_static_permittivity_eV": 0.24, "mean_seconds_for_one_hole_on_16_vCPUs,_with_the_last_two_starting_from_r²SCAN's_orbitals": {"the start in PBEsol": 400, "r²SCAN": 386, "LAK": 440, "HSE06": 4222}, "run_times": ["r²SCAN ground state, with core levels and field gradients, in VASP, 2 runs (174 atoms): 408 to 649 s each on 16 vCPUs (AMD EPYC).", "single points with a core hole in r²SCAN, then LAK, then HSE06, in VASP, 2 runs (174 atoms): 5,446 to 5,455 s each on 16 vCPUs (AMD EPYC).", "LAK ground state, with core levels and field gradients, in VASP (174 atoms): 439 s on 16 vCPUs (Intel Xeon).", "HSE06 ground state, with core levels and field gradients, in VASP (174 atoms): 3,916 s on 16 vCPUs (AMD EPYC)."]}